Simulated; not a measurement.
{"material": "amorphous Al₆₈Hf₂₇La₅ oxide", "family": "amorphous high-κ oxides", "design": {"base": "Al", "second": "La", "second_percent": 5, "third": "Hf", "third_percent": 27, "fourth": null, "fourth_percent": 0, "nitrogen": 0}, "nominal_atomic_percent": {"Al": 25.81, "Hf": 10.25, "La": 1.9, "O": 62.05}, "method": "One cell of this glass, which learned potentials quenched from the melt and DFT then relaxed. One cell's values scatter about the glass's. Springs kept the hot anions from pairing. So fast a quench leaves more disorder than a real glass has, and the composition may really crystallise or unmix. VASP then calculated the cells in r²SCAN+rVV10 at one k-point, without spin. A cell counts as relaxed if no force is over 0.15 eV/Å. A learned potential proposes how the ions follow a strain or a field, and directions in which it slides are pinned. That can leave one cell's modulus a fifth too high. The moduli are Voigt's averages, an upper bound. Neighbours are counted within 1.32 times the cation's usual distance to its three nearest anions, and their means are over the cations. The mean bond length averages each kind of bond's median. The formation energy is from the elements' crystals and molecules, whose runs had their own cutoff and k-meshes, with no correction. The electrons' responses are plain r²SCAN's. The spectrum is of independent electrons on a finer mesh, with the empty bands raised by HSE06's shift. Tauc's line is fitted where α is 30,000 to 200,000 per cm, and no gap is given where it ends well below the cells' lowest transitions. The index is at 633 nm, from ε∞ in a finite field, with that spectrum's dispersion.", "check_against_measurements": {"summary": "Against measurements on dense films and bulk glasses of oxides and oxynitrides, this method's mean error, and its root-mean-square error in a change, were: density 1% low and 5% (45 cases); Young's modulus 18% low and 21% (29 cases); index 1% high and 3% (34 cases); dielectric constant κ 3% low and 37% (76 cases); Tauc gap 13% low and 23% (31 cases, and 1 with no value). Over amorphous materials of all sorts, they were 1% high and 2% for 50 bond lengths, and 1% high and 13% for 53 coordination numbers. No formation energy or thermal conductivity was compared.", "properties": {"density": {"bar": "met", "least_change_taken_as_resolved": "12%"}, "Young's modulus": {"bar": "missed, with an error in a change of 21% (23% among films), against a bar of 11% and 64% for predicting no change", "least_change_taken_as_resolved": "26%"}, "refractive index": {"bar": "missed, with an error in a change of 4.1% among films, against a bar of 3.5% and 19% for predicting no change", "least_change_taken_as_resolved": "7%"}, "dielectric constant κ": {"bar": "missed, with an error in a change of 37% (45% among films), against a bar of 15% and 90% for predicting no change", "least_change_taken_as_resolved": "57%"}, "Tauc gap": {"bar": "missed, with an error in a change of 23%, against a bar of 9% and 39% for predicting no change", "least_change_taken_as_resolved": "26%"}, "mean bond length": {"bar": "missed, with an error in a change of 2.7% among films, against a bar of 2% and 22% for predicting no change", "least_change_taken_as_resolved": "4%"}, "mean coordination number": {"bar": "missed, with an error in a change of 13% (15% among films), against a bar of 10% and 69% for predicting no change", "least_change_taken_as_resolved": "17%"}}}, "atoms_in_the_cell": {"Al": 26, "Hf": 10, "La": 2, "O": 62}, "density_g_per_cm3": 5.52, "youngs_modulus_gpa": 129.949, "mean_coordination": 5.132, "mean_bond_length_angstrom": 1.961, "formation_energy_ev_per_atom": -3.41, "static_dielectric_constant": 15.219, "refractive_index": 1.845, "tauc_gap_ev": 6.121, "bulk_modulus_gpa": 131.042, "shear_modulus_gpa": 48.68, "electronic_dielectric_constant": 3.336, "hse06_gap_between_levels_at_gamma_ev": 5.798, "failures": [], "structure_from_the_learned_potential": {"cubic_cell_side_angstrom": 10.419, "positions_angstrom": {"Al": [[8.667, 7.907, 8.172], [10.234, 1.151, 6.111], [7.215, 9.34, 0.482], [8.817, 8.171, 4.757], [9.506, 5.645, 9.866], [4.786, 1.558, 6.797], [7.902, 5.098, 7.022], [1.714, 8.845, 10.212], [5.743, 8.039, 3.144], [1.501, 1.074, 3.582], [3.056, 6.56, 4.299], [10.163, 5.878, 4.257], [2.888, 8.98, 2.476], [9.486, 7.713, 1.564], [4.377, 7.336, 9.432], [0.748, 9.857, 8.017], [7.558, 3.147, 9.044], [6.549, 7.724, 5.996], [10.121, 1.272, 9.552], [0.982, 8.896, 4.92], [5.274, 4.486, 10.054], [6.623, 1.989, 1.283], [7.542, 1.88, 6.273], [7.627, 0.315, 8.311], [6.896, 6.545, 0.798], [8.597, 3.784, 4.564]], "Hf": [[5.044, 0.842, 3.86], [8.824, 0.543, 2.956], [3.637, 9.244, 6.831], [9.926, 3.511, 1.475], [3.339, 3.054, 1.857], [4.736, 5.12, 7.246], [1.696, 6.073, 0.991], [4.301, 0.242, 10.02], [2.355, 3.778, 5.314], [5.598, 4.659, 3.192]], "La": [[2.135, 3.045, 8.782], [1.374, 6.519, 7.332]], "O": [[6.368, 4.417, 8.373], [2.918, 9.718, 0.837], [2.553, 7.223, 2.657], [7.029, 8.066, 4.325], [8.588, 0.504, 6.847], [6.976, 5.317, 1.964], [8.387, 1.464, 9.432], [4.503, 9.311, 3.183], [1.626, 9.719, 3.485], [9.308, 7.176, 3.241], [6.866, 0.331, 3.194], [1.349, 4.232, 6.964], [3.933, 3.157, 6.682], [4.44, 4.62, 1.258], [8.165, 3.297, 7.237], [5.673, 6.273, 10.018], [6.889, 4.025, 4.498], [2.303, 9.051, 8.444], [0.876, 5.566, 9.47], [10.335, 8.291, 8.174], [5.027, 8.932, 9.455], [4.869, 6.568, 3.687], [6.429, 6.044, 6.458], [3.525, 2.059, 0.136], [3.681, 3.922, 3.739], [0.921, 10.04, 6.248], [8.741, 4.08, 10.106], [3.509, 5.537, 5.73], [9.053, 5.202, 5.585], [5.427, 2.459, 2.504], [8.17, 8.126, 6.5], [3.132, 1.381, 3.035], [0.396, 1.334, 7.875], [5.49, 8.923, 6.549], [8.269, 2.244, 1.831], [6.384, 8.095, 1.49], [0.174, 1.584, 2.565], [6.003, 1.708, 5.417], [3.802, 0.727, 8.113], [6.186, 0.402, 0.512], [10.117, 5.628, 1.228], [8.874, 2.044, 4.963], [0.513, 10.176, 9.816], [8.765, 6.109, 8.243], [0.681, 7.945, 0.928], [9.595, 9.738, 4.373], [6.34, 1.405, 7.816], [2.616, 8.071, 5.4], [3.881, 0.44, 5.594], [6.272, 3.029, 10.348], [0.034, 7.45, 5.326], [0.48, 2.534, 10.386], [2.843, 7.278, 10.264], [9.741, 4.288, 3.371], [3.832, 4.617, 9.011], [7.737, 9.175, 9.132], [3.959, 6.993, 7.752], [8.462, 7.093, 0.176], [1.489, 5.485, 4.405], [1.199, 1.999, 5.091], [1.668, 4.105, 1.626], [8.717, 9.46, 1.511]]}}, "structure_relaxed_by_dft": {"cubic_cell_side_angstrom": 10.416, "positions_angstrom": {"Al": [[8.62, 7.898, 8.158], [10.195, 1.097, 6.092], [7.301, 9.349, 0.513], [8.851, 8.198, 4.76], [9.501, 5.665, 9.869], [4.748, 1.546, 6.789], [7.895, 5.075, 7.036], [1.735, 8.855, 10.221], [5.754, 8.06, 3.123], [1.498, 1.067, 3.597], [3.08, 6.576, 4.325], [10.174, 5.883, 4.281], [2.905, 8.984, 2.477], [9.523, 7.67, 1.582], [4.364, 7.336, 9.396], [0.728, 9.848, 8.023], [7.559, 3.146, 9.081], [6.566, 7.653, 5.913], [10.106, 1.274, 9.563], [1.065, 8.879, 4.959], [5.277, 4.475, 10.052], [6.62, 1.953, 1.325], [7.523, 1.873, 6.27], [7.579, 0.301, 8.313], [6.884, 6.572, 0.774], [8.6, 3.783, 4.558]], "Hf": [[5.03, 0.849, 3.875], [8.836, 0.571, 2.971], [3.717, 9.209, 6.952], [9.931, 3.531, 1.471], [3.325, 3.054, 1.851], [4.729, 5.086, 7.242], [1.717, 6.084, 1.005], [4.332, 0.274, 10.006], [2.346, 3.788, 5.295], [5.588, 4.669, 3.182]], "La": [[2.145, 2.969, 8.73], [1.367, 6.547, 7.363]], "O": [[6.37, 4.416, 8.402], [2.986, 9.707, 0.83], [2.584, 7.23, 2.677], [7.074, 8.075, 4.263], [8.534, 0.483, 6.841], [6.949, 5.347, 1.94], [8.366, 1.446, 9.433], [4.516, 9.326, 3.177], [1.647, 9.708, 3.501], [9.341, 7.183, 3.264], [6.853, 0.404, 3.12], [1.381, 4.253, 6.967], [3.917, 3.146, 6.655], [4.425, 4.624, 1.251], [8.138, 3.273, 7.252], [5.659, 6.296, 9.994], [6.895, 4.016, 4.459], [2.242, 8.979, 8.437], [0.866, 5.617, 9.486], [10.272, 8.313, 8.191], [4.842, 8.986, 9.133], [4.895, 6.592, 3.706], [6.428, 5.991, 6.438], [3.518, 2.038, 0.14], [3.673, 3.936, 3.719], [0.914, 10.031, 6.261], [8.74, 4.096, 10.119], [3.535, 5.512, 5.707], [9.051, 5.188, 5.6], [5.397, 2.467, 2.501], [8.167, 8.074, 6.471], [3.128, 1.396, 3.066], [0.34, 1.319, 7.869], [5.521, 8.856, 6.454], [8.281, 2.257, 1.823], [6.355, 8.13, 1.445], [0.189, 1.587, 2.56], [5.988, 1.726, 5.422], [3.717, 0.778, 8.123], [6.202, 0.369, 0.484], [10.114, 5.67, 1.241], [8.857, 2.038, 4.956], [0.551, 10.199, 9.83], [8.736, 6.105, 8.257], [0.715, 7.964, 0.952], [9.594, 9.793, 4.411], [6.268, 1.36, 7.836], [2.658, 8.062, 5.451], [3.905, 0.392, 5.625], [6.271, 3.01, 10.379], [0.063, 7.466, 5.337], [0.474, 2.552, 10.371], [2.879, 7.28, 10.293], [9.756, 4.294, 3.381], [3.83, 4.567, 9.01], [7.682, 9.155, 9.134], [3.936, 6.937, 7.739], [8.461, 7.118, 0.187], [1.503, 5.498, 4.399], [1.18, 1.992, 5.101], [1.657, 4.115, 1.627], [8.761, 9.447, 1.55]]}}, "run_times": ["melt and quench on the learned potential PET-MAD-S 1.6 (with VASP's single points, to correct its pressure), 6 runs (100 to 103 atoms): 7,038 to 7,740 s each on 4 vCPUs (AMD EPYC).", "r²SCAN+rVV10 relaxation in VASP, 6 runs (100 to 103 atoms): 276 to 855 s each on 16 vCPUs (AMD EPYC, Intel Xeon).", "r²SCAN response to a field in VASP, 4 runs (100 to 103 atoms): 744 to 2,358 s each on 16 vCPUs (AMD EPYC, Intel Xeon).", "r²SCAN+rVV10 force constants in VASP, 4 runs (100 to 103 atoms): 544 to 858 s each on 16 vCPUs (AMD EPYC).", "r²SCAN+rVV10 elastic constants in VASP, 6 runs (100 to 103 atoms): 715 to 1,342 s each on 16 vCPUs (AMD EPYC).", "HSE06 levels in VASP, 4 runs (100 to 103 atoms): 125 to 291 s each on 16 vCPUs (AMD EPYC, Intel Xeon).", "r²SCAN optical spectrum in VASP, 4 runs (100 to 103 atoms): 543 to 731 s each on 16 vCPUs (AMD EPYC)."]}